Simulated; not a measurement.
{"formula": "C14H26N4", "space_group": "P-1", "property": "spin–orbit splittings at the band edges", "method": {"name": "r²SCAN with spin–orbit coupling", "program": "dft", "known_error": "In our tests on 11 semiconductors with no atom heavier than tellurium, r²SCAN's split-off energies were typically 5% under the measured ones (in Carrier and Wei, arXiv:cond-mat/0403409), while its gaps are usually too narrow, and its spin splittings have had only one test against measurement (Sakano et al., arXiv:1205.3005)."}, "notes": ["The bands, and so the gap, were made self-consistent with spin–orbit coupling, with no atom moved.", "The crystal has an inversion, which with time reversal keeps every level twofold, so no band's spins are split.", "Coordinates of k are in the reciprocal axes of the conventional cell.", "The remaining notes are on the crystal's structure and ground state.", "In a crystal of molecules, the gap in r²SCAN+rVV10 was typically 35 to 45% narrower than by G₀W₀ in our tests."], "structure": {"cell": {"a": 4.707, "b": 6.045, "c": 12.365, "alpha": 84.11, "beta": 89.38, "gamma": 74.92}, "sites": [["C", "2i", 0.0374, 0.4154, 0.3626], ["C", "2i", 0.0847, 0.4948, 0.2441], ["C", "2i", 0.1255, 0.1488, 0.138], ["C", "2i", 0.2418, 0.1835, 0.405], ["C", "2i", 0.245, 0.986, 0.3369], ["C", "2i", 0.36, 0.0191, 0.2214], ["C", "2i", 0.3707, 0.5723, 0.9723], ["H", "2i", 0.0355, 0.9526, 0.8689], ["H", "2i", 0.0228, 0.9607, 0.3326], ["H", "2i", 0.0701, 0.5465, 0.4125], ["H", "2i", 0.0321, 0.3245, 0.7742], ["H", "2i", 0.1934, 0.5888, 0.6287], ["H", "2i", 0.1835, 0.1369, 0.4887], ["H", "2i", 0.2221, 0.1654, 0.0569], ["H", "2i", 0.3182, 0.4812, 0.2293], ["H", "2i", 0.276, 0.7399, 1.0013], ["H", "2i", 0.3835, 0.827, 0.3793], ["H", "2i", 0.4671, 0.2024, 0.4093], ["H", "2i", 0.4581, 0.852, 0.1919], ["H", "2i", 0.537, 0.1062, 0.2228], ["N", "2i", 0.0321, 0.6259, 0.8333], ["N", "2i", 0.2641, 0.4963, 0.8915]], "relaxed_in": "r²SCAN+rVV10", "starting_structure": "a measured one from the Crystallography Open Database"}, "values": {"r²SCAN_gap_without_the_coupling_eV": 2.57, "r²SCAN_gap_with_the_coupling_eV": 2.57, "valence_top_at": "zone-boundary point k = (0, 0, 0.5)", "conduction_bottom_at": "near k = (0.5, 0.5, 0.04)", "valence_spin_splitting_meV": 0, "valence_spin_splitting_coefficient_α_eV_Å": 0, "conduction_spin_splitting_meV": 0, "conduction_spin_splitting_coefficient_α_eV_Å": 0}, "ground_state": {"method": "r²SCAN+rVV10", "program": "dft", "energy_above_hull_meV_per_atom": 160, "magnetic_order": "none"}, "notes_on_the_results": {"notes": ["Without the coupling, neither edge is a threefold level that lies clear of the other bands, so no split-off energy is given.", "The remaining notes are on the crystal's structure and ground state.", "Its volume ends 6% smaller than in the measured structure from which it began. The calculation leaves out thermal and zero-point expansion."]}, "run_times": {"this_property": ["r²SCAN single point, 2 runs (44 atoms): 6 s (30 k-points) and 10 s (140 k-points) on 16 vCPUs (AMD EPYC).", "r²SCAN single point with band energies, 3 runs (44 atoms, 30 k-points): from 7 s (bands at 38 k-points) to 11 s (bands at 111 k-points) on 16 vCPUs (AMD EPYC), summing to 25 s.", "r²SCAN+SOC single point with band energies (44 atoms, 30 k-points, with a search for the band edges over many further k-points): 15 s on 16 vCPUs (AMD EPYC).", "Together these used 15 vCPU-minutes."]}}